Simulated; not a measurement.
{"formula": "BiCuF6", "space_group": "R-3", "property": "magnetic ordering temperature, exchange couplings and magnons", "method": {"name": "r²SCAN+U (U = 3 eV on Cu) fit to collinear orders' energies, with a classical Monte Carlo", "program": "The DFT code and UppASD 6.0.2", "known_error": "Our tests had too few crystals with such spins to give its error."}, "notes": ["The couplings are from the energies of collinear orders, with the relaxed crystal held. 18 runs were made, in cells of up to 32 atoms. The k-meshes have 24 to 49 points. The order's distortion, which is averaged out of the structure, is left out of these runs too. It lowers the calculated order, so the model can understate that order's stability and its ordering temperature.", "The Curie–Weiss temperature is much rougher than an ordering temperature, and can have the wrong sign where couplings compete.", "With the same couplings, quantum spins S would have mean-field and Curie–Weiss temperatures (S + 1)/S times as large as these classical ones.", "With a U the couplings and magnons may still be too strong. Classical spins order too low, which can hide that in the temperature.", "The values leave out spin–orbit coupling.", "The remaining notes are on the crystal's structure and ground state.", "In our tests on five chlorides and bromides, the gap in r²SCAN with a U was up to 1.5 eV too narrow. We have tested no fluoride, whose gap may be several eV too narrow.", "r²SCAN+U can choose the wrong magnetic order, or give one to a crystal that really has none.", "Where Cu is beyond divalent, the gap and the moments can be false: r²SCAN with a U gave both to LaCuO₃, whose films are paramagnetic metals (Wang et al., arXiv:2504.07369, 2025)."], "caution": "The crystal's structure or ground state is in some doubt; see the notes after the results.", "values": {"neel_temperature_K": null}, "structure": {"cell": {"a": 5.221, "c": 14.46}, "sites": [["Bi", "3a", 0, 0, 0], ["Cu", "3b", 0, 0, 0.5], ["F", "18f", 0.0372, 0.3744, 0.2431]], "relaxed_in": "r²SCAN+U (U = 3 eV on Cu)", "starting_structure": "a calculated one, made by putting other elements into a structure from the Materials Project or the Crystallography Open Database and relaxing it with the learned potential PET-OMat"}, "ground_state": {"method": "r²SCAN+U", "program": "dft", "energy_above_hull_meV_per_atom": 33, "magnetic_order": "antiferromagnetic"}, "notes_on_the_results": {"notes": ["Without a U, this fit gave KCuF₃ five times its measured temperature, so with spins on Cu none of the figures below is given as a value.", "They are fitted to E = −Σ J e·e over pairs of unit vectors, so a positive J favours parallel spins. There are 6 couplings, out to 9.3 Å, which take in those of longer bonds. Of the couplings, 3 are too small to tell from none, and taken as none. The fit misses the energies by 0.20 meV per spin, where those energies span 31 meV per spin. The spins are Cu 2.0 μB, by the orders' net moments.", "The chief couplings in meV, each with the first atom's number of such neighbours and how their spins lie: Cu–Cu −3.39 (6 at 5.22 Å, 67% opposed), −1.55 (6 at 5.69 Å, 33% opposed), −2.40 (6 at 7.72 Å, opposed).", "All of one atom's couplings add up to: Cu +18.1 meV. In such a sum each counts as positive where it favours this order. In the model, parallel spins lie 31 meV per spin above this order, with the structure held.", "In the model this order is stable against every small turn, so no spiral, canting or other order lies lower.", "In a classical Monte Carlo (UppASD) it orders at 46 K, against 70 K in mean field. Couplings that oppose this order cancel 42% of those that favour it. The Monte Carlo's figure is sensitive to errors in that share. The Curie–Weiss temperature is −170 K.", "Magnons, by UppASD's linear spin-wave theory without anisotropy: their band is 31 meV wide, and long waves travel at 20 km/s in the fastest direction and 9.5 in the slowest.", "The remaining notes are on the crystal's structure and ground state.", "In its magnetic order, a distortion strains the crystal by up to 0.2%, which is averaged out in the structure that is given."]}, "run_times": {"this_property": ["r²SCAN+U single point, 16 runs (spin-polarised): from 10 s (16 atoms, 48 k-points) to 19 s (32 atoms, 24 k-points) on 16 vCPUs (AMD EPYC), summing to 3.5 min.", "r²SCAN+U single point, 2 runs (16 atoms, 49 k-points, spin-polarised): 8 to 9 s each on 4 vCPUs (AMD EPYC).", "UppASD, classical Heisenberg Monte Carlo temperature scan with the model's ground state and spin waves (2 spins and 18 couplings per cell, supercells of some thousands of spins): 25 s on 16 vCPUs (AMD EPYC).", "Together these used 64 vCPU-minutes."]}}